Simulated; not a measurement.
{"material": "amorphous SiO₂/largely crystalline HfO₂ with an oxide layer of Pm, at 10.9×10¹⁴ cations/cm²", "family": "thinner and thicker dipole layers between amorphous silica and largely crystalline hafnia", "design": {"dopant": "Pm", "codopant": null, "share": 50, "cations": 12}, "added_cations_1e14_per_cm2": {"Pm": 10.88}, "method": "Learned potentials made this structure. NEP89 quenched the two films, and PET-MAD relaxed them, and then, with every mass set to 25 u, melted the middle of the stack at 5000 K, held it at 3200 K for 4.5 ps, cooled it to 1400 K in 9 ps and then to 100 K, and relaxed it. r²SCAN in our DFT code at 500 eV (PAW, Γ point, dipole correction) then relaxed it for up to 12 steps, towards 0.12 eV/Å. Atoms tagged 0 stayed where the potentials put them, and those tagged 2 moved as one body. The undoped stacks' and crystalline oxides' values were calculated beforehand in our DFT code, with the same PAW files. A threshold shift is the vacuum step of a blank, which is the same stack with a layer of HfO₂, less this stack's. The learned potential is poor for open 4f shells, so it melted La in place of Pm, and only the DFT relaxation tells the two apart. There Pm is trivalent, with its 4f electrons held in the core, so their levels are left out of the gap. The blank's layer has as many cations as this one. What HSE06 adds to the blank is taken from a blank with eight. No cell was tested for whether bonds still join the silica to the hafnia.", "check_against_measurements": "At this dose the method failed its check. With La, Al and Y, mean shifts from the blank were 0.37 V off, where predicting no shift gives 0.29, though the three came out in the measured order. From the stack with no layer, which wasn't the check's zero, they were 0.20 V off. The measured values were interpolated or scaled from other doses, and the other elements and quantities are unchecked at this one. No measured shift was compared for Pm.", "limits": "There is no silicon channel, gate metal or fixed charge, and the layer was put at the interface by hand. The potentials have no explicit long-range electrostatics. PET-MAD's energies favour large dipoles more than r²SCAN's do, so it probably exaggerates differences between layers. The slab's free faces can set its gap. The melt's height is fixed by an assumed volume for each oxide, which the added thickness mostly repeats.", "note": "This is one small glass. Its step scatters from glass to glass by 0.6 to 1.2 V, depending on the layer, so only the mean of many is a prediction. A state's shares are as our DFT code divides it among the atoms, and another division would give other shares.", "caution": "Some of these results are doubtful; see the notes after them.", "zero_of_the_shifts": "The blank only adds HfO₂ to HfO₂, which should shift nothing, yet its vacuum step lies 0.41 ± 0.05 V from that of the stack with no layer, for an unknown cause. So the zero of these shifts is unsure by about that much, and those from the blank were mostly more negative than the measured ones.", "threshold_shift_of_all_cells_V": {"mean": -0.833, "standard_error": 0.078, "cells": 128, "mean_from_the_stack_with_no_layer": -0.423}, "r2SCAN": {"vacuum_step_hafnia_less_silica_eV": -1.59, "slab_gap_eV": 4.172, "highest_filled_state_shares": {"Si": 0.01, "O": 0.95, "Hf": 0.01, "Pm": 0.03}, "lowest_empty_state_shares": {"Si": 0.0, "O": 0.39, "Hf": 0.6, "Pm": 0.0}, "threshold_shift_V": 0.067, "largest_force_left_eV_per_angstrom": 0.627, "dopants": {"Pm": {"effective_coordination_number": 5.56, "oxygen_bond_angstrom": 2.371, "share_of_its_oxygens_on_Si": 0.56, "share_of_its_oxygens_on_Hf": 0.32}}, "Si_O_Si_bridges": 38, "oxygens_on_one_Si": 20, "O_O_bonds": 0}, "structure_from_the_learned_potentials": {"cell_angstrom": [10.5, 10.5, 31.0], "elements": "Si O O O O O O O O O Si Si O Si O O O O O Si O O Si Si Si O O Si O O O O O Si Si Si Si O O O Si O Si O O Si O Si O O O O O O O Si Si O O Si O Si Si O O Si O O O O O Si Hf Hf O Hf Hf O O O Hf O Hf O O O O O O O O O O O Hf Hf O O O O O O O O O O O Hf O O O Hf O Hf Hf O Hf O O Hf O Hf Hf O O Hf O O Hf O O Hf Hf O Hf O O O Hf O Hf O O Hf O O O Pm Pm O Pm O Pm O O O O O O O Pm O O Pm Pm Pm Pm O Pm Pm Pm O O O", "tags": "010010000000111110100001100110100011110101010110101010110010011000011110111212122212222222211122112221121221121212111212122211122111212111121221111111111111111111111111111111", "positions_angstrom": [[1.001, 0.464, 6.42], [0.761, 9.234, 10.223], [0.733, 9.462, 5.793], [10.414, 1.648, 6.078], [8.151, 0.715, 15.671], [9.079, 9.995, 8.757], [3.467, 5.588, 7.632], [7.79, 6.24, 5.432], [2.524, 7.428, 5.806], [0.857, 7.606, 7.744], [3.625, 1.691, 6.883], [9.263, 5.832, 6.014], [2.244, 2.308, 11.422], [7.485, 4.429, 14.666], [0.035, 1.926, 12.903], [0.012, 6.224, 9.965], [0.056, 3.737, 11.03], [1.061, 4.887, 7.981], [10.489, 1.193, 10.322], [0.24, 6.236, 8.374], [2.949, 3.075, 7.37], [9.174, 3.035, 8.111], [0.988, 7.881, 6.142], [9.658, 5.078, 10.77], [6.821, 0.198, 16.472], [4.939, 6.402, 5.483], [7.831, 2.153, 6.053], [3.164, 3.683, 11.323], [2.832, 7.612, 10.684], [4.55, 7.909, 7.564], [2.606, 4.686, 12.444], [6.599, 3.22, 8.111], [0.977, 0.293, 8.025], [2.572, 4.368, 8.244], [0.605, 2.218, 11.424], [0.075, 10.392, 9.326], [1.621, 8.517, 11.429], [7.556, 9.106, 10.63], [10.41, 6.859, 5.422], [4.98, 7.862, 12.231], [3.802, 6.824, 6.599], [7.285, 2.621, 10.466], [9.294, 2.764, 6.488], [8.358, 4.762, 9.824], [5.089, 1.95, 6.216], [4.401, 8.023, 10.718], [2.963, 4.194, 9.79], [7.906, 3.385, 9.088], [8.77, 5.311, 15.258], [3.947, 0.714, 8.117], [6.169, 1.394, 12.548], [9.305, 6.053, 7.638], [4.8, 1.584, 10.317], [6.349, 5.993, 7.593], [6.468, 5.592, 14.07], [5.858, 2.338, 11.276], [7.565, 9.588, 9.087], [6.233, 4.165, 5.657], [2.418, 9.556, 12.41], [6.339, 5.727, 5.987], [6.504, 0.295, 8.862], [4.943, 0.358, 9.308], [0.443, 7.958, 17.768], [2.498, 0.951, 5.972], [7.126, 8.416, 8.068], [6.422, 2.822, 6.524], [9.533, 4.225, 5.762], [9.194, 5.659, 12.179], [5.48, 7.109, 9.855], [4.813, 3.585, 11.672], [4.528, 9.529, 10.125], [5.906, 7.376, 8.299], [1.877, 3.224, 21.27], [8.863, 2.988, 21.39], [7.047, 1.8, 21.599], [8.787, 7.266, 25.15], [5.134, 8.576, 21.391], [1.783, 8.521, 23.565], [8.562, 9.859, 19.923], [1.786, 0.546, 23.76], [3.536, 9.933, 24.049], [5.286, 8.521, 23.567], [7.098, 5.459, 19.98], [0.039, 6.117, 25.573], [3.536, 3.31, 25.52], [8.786, 5.794, 23.763], [0.036, 8.556, 25.522], [5.284, 3.27, 23.564], [7.032, 3.309, 25.519], [7.035, 8.559, 25.525], [3.537, 0.87, 25.574], [3.554, 9.754, 21.963], [3.58, 4.543, 21.876], [8.606, 1.866, 19.621], [3.536, 4.682, 24.049], [0.036, 9.931, 24.051], [5.233, 9.82, 19.832], [5.298, 4.366, 19.969], [0.037, 3.308, 25.518], [7.035, 0.869, 25.578], [1.786, 3.271, 23.564], [6.984, 9.386, 21.874], [0.019, 4.438, 21.912], [3.537, 6.119, 25.576], [0.258, 7.358, 21.46], [8.785, 8.521, 23.567], [5.288, 0.545, 23.759], [10.326, 0.459, 19.651], [5.299, 1.918, 19.737], [5.285, 5.796, 23.76], [0.081, 6.431, 18.327], [7.036, 9.932, 24.053], [2.432, 2.493, 19.437], [1.788, 7.266, 25.147], [5.312, 3.027, 21.498], [8.969, 4.365, 19.865], [6.938, 0.633, 19.893], [8.785, 0.545, 23.764], [6.739, 9.13, 16.985], [5.287, 2.017, 25.147], [8.483, 6.888, 20.422], [8.786, 2.017, 25.149], [5.285, 7.267, 25.149], [7.034, 6.12, 25.573], [3.475, 0.424, 17.938], [3.523, 0.828, 19.915], [1.771, 10.41, 20.227], [0.037, 0.869, 25.574], [1.787, 2.018, 25.147], [10.42, 9.824, 21.913], [1.971, 7.863, 17.181], [1.725, 8.81, 21.441], [7.034, 4.682, 24.049], [0.169, 2.002, 21.122], [0.037, 4.682, 24.048], [3.535, 1.993, 21.689], [7.115, 4.394, 21.832], [3.178, 7.596, 20.693], [8.877, 8.562, 21.438], [1.789, 5.796, 23.757], [10.389, 5.794, 20.299], [3.532, 8.56, 25.519], [8.785, 3.271, 23.565], [3.753, 5.753, 20.122], [10.069, 8.217, 16.403], [7.927, 8.625, 13.883], [6.827, 3.531, 15.848], [8.828, 2.942, 17.347], [4.144, 8.994, 17.014], [3.958, 8.002, 14.834], [4.314, 10.118, 13.573], [0.317, 3.475, 16.102], [8.31, 1.063, 13.436], [6.818, 1.157, 17.817], [1.809, 5.962, 14.832], [5.632, 6.847, 20.523], [0.238, 8.96, 18.985], [2.591, 10.293, 15.24], [8.245, 3.368, 13.677], [0.727, 7.677, 12.459], [1.903, 5.202, 17.043], [1.772, 5.009, 20.011], [5.466, 0.278, 15.564], [5.231, 3.485, 17.635], [1.932, 1.588, 16.599], [0.127, 4.446, 13.871], [1.375, 8.348, 14.624], [3.321, 3.449, 16.414], [4.06, 5.995, 13.731], [7.521, 7.394, 12.107], [7.954, 7.494, 15.838], [3.899, 5.698, 18.158], [10.499, 1.243, 17.883], [7.106, 5.001, 18.09]]}, "structure_after_r2SCAN": {"cell_angstrom": [10.5, 10.5, 31.0], "elements": "Si O O O O O O O O O Si Si O Si O O O O O Si O O Si Si Si O O Si O O O O O Si Si Si Si O O O Si O Si O O Si O Si O O O O O O O Si Si O O Si O Si Si O O Si O O O O O Si Hf Hf O Hf Hf O O O Hf O Hf O O O O O O O O O O O Hf Hf O O O O O O O O O O O Hf O O O Hf O Hf Hf O Hf O O Hf O Hf Hf O O Hf O O Hf O O Hf Hf O Hf O O O Hf O Hf O O Hf O O O Pm Pm O Pm O Pm O O O O O O O Pm O O Pm Pm Pm Pm O Pm Pm Pm O O O", "tags": "010010000000111110100001100110100011110101010110101010110010011000011110111212122212222222211122112221121221121212111212122211122111212111121221111111111111111111111111111111", "positions_angstrom": [[1.001, 0.464, 6.42], [0.674, 9.333, 10.296], [0.733, 9.462, 5.793], [10.414, 1.648, 6.078], [8.416, 1.204, 15.336], [9.079, 9.995, 8.757], [3.467, 5.588, 7.632], [7.79, 6.24, 5.432], [2.524, 7.428, 5.806], [0.857, 7.606, 7.744], [3.625, 1.691, 6.883], [9.263, 5.832, 6.014], [2.186, 2.601, 11.588], [7.676, 5.101, 14.415], [-0.03, 1.727, 12.802], [0.039, 6.236, 9.958], [-0.073, 3.889, 11.243], [1.061, 4.887, 7.981], [10.561, 1.403, 10.185], [0.24, 6.236, 8.374], [2.949, 3.075, 7.37], [9.174, 3.035, 8.111], [0.988, 7.881, 6.142], [9.545, 5.197, 10.736], [6.992, 0.824, 16.075], [4.939, 6.402, 5.483], [7.831, 2.153, 6.053], [3.123, 3.953, 11.382], [2.816, 7.732, 10.602], [4.55, 7.909, 7.564], [2.674, 5.053, 12.485], [6.599, 3.22, 8.111], [0.977, 0.293, 8.025], [2.572, 4.368, 8.244], [0.566, 2.343, 11.448], [0.058, 10.48, 9.333], [1.662, 8.64, 11.411], [7.51, 9.136, 10.626], [10.41, 6.859, 5.422], [4.966, 7.982, 12.206], [3.802, 6.824, 6.599], [7.277, 2.679, 10.484], [9.294, 2.764, 6.488], [8.326, 4.791, 9.757], [5.089, 1.95, 6.216], [4.398, 8.082, 10.691], [2.889, 4.3, 9.813], [7.906, 3.385, 9.088], [8.83, 6.304, 14.634], [3.947, 0.714, 8.117], [6.08, 1.581, 12.466], [9.305, 6.053, 7.638], [4.774, 1.691, 10.232], [6.349, 5.993, 7.593], [6.384, 5.848, 13.731], [5.771, 2.5, 11.19], [7.565, 9.588, 9.087], [6.233, 4.165, 5.657], [2.495, 9.76, 12.257], [6.339, 5.727, 5.987], [6.504, 0.295, 8.862], [4.955, 0.406, 9.301], [0.71, 9.074, 17.367], [2.498, 0.951, 5.972], [7.126, 8.416, 8.068], [6.422, 2.822, 6.524], [9.533, 4.225, 5.762], [9.032, 5.996, 12.01], [5.444, 7.137, 9.844], [4.767, 3.744, 11.585], [4.554, 9.621, 10.182], [5.906, 7.376, 8.299], [2.125, 4.548, 20.531], [9.076, 4.312, 20.612], [7.325, 3.14, 20.868], [9.002, 8.613, 24.402], [5.313, 9.9, 20.678], [1.998, 9.867, 22.818], [8.847, 11.128, 19.156], [2.002, 1.893, 23.013], [3.751, 11.28, 23.302], [5.501, 9.868, 22.82], [7.296, 6.868, 19.223], [0.254, 7.463, 24.826], [3.751, 4.656, 24.773], [9.001, 7.141, 23.016], [0.251, 9.903, 24.775], [5.499, 4.617, 22.816], [7.247, 4.655, 24.772], [7.25, 9.906, 24.777], [3.752, 2.216, 24.826], [3.727, 11.039, 21.244], [3.812, 5.879, 21.146], [8.907, 3.114, 18.805], [3.751, 6.028, 23.302], [0.251, 11.278, 23.304], [5.395, 11.143, 19.144], [5.562, 5.684, 19.251], [0.252, 4.655, 24.771], [7.25, 2.216, 24.831], [2.002, 4.618, 22.817], [7.203, 10.764, 21.08], [0.215, 5.719, 21.196], [3.752, 7.466, 24.829], [0.409, 8.606, 21.009], [9.0, 9.868, 22.82], [5.503, 1.892, 23.012], [10.61, 1.718, 19.026], [5.595, 3.233, 18.992], [5.5, 7.142, 23.013], [0.272, 7.506, 17.705], [7.251, 11.278, 23.306], [2.736, 3.935, 18.637], [2.003, 8.613, 24.4], [5.591, 4.346, 20.767], [9.084, 5.732, 19.182], [7.195, 1.837, 19.245], [9.0, 1.891, 23.017], [6.847, 9.861, 16.771], [5.502, 3.363, 24.4], [8.698, 8.247, 19.69], [9.001, 3.364, 24.402], [5.5, 8.613, 24.402], [7.249, 7.467, 24.826], [3.734, 1.688, 17.206], [3.791, 2.158, 19.144], [2.054, 11.743, 19.505], [0.252, 2.216, 24.827], [2.002, 3.365, 24.4], [10.653, 11.182, 21.157], [2.232, 9.105, 16.862], [1.911, 10.069, 20.654], [7.25, 6.029, 23.301], [0.427, 3.352, 20.346], [0.252, 6.029, 23.301], [3.775, 3.331, 20.922], [7.303, 5.73, 21.135], [3.396, 8.916, 19.912], [9.137, 9.88, 20.708], [2.004, 7.143, 23.01], [10.539, 7.129, 19.719], [3.747, 9.907, 24.772], [9.0, 4.617, 22.818], [3.976, 7.052, 19.426], [10.298, 9.386, 16.055], [7.692, 9.161, 13.832], [7.221, 4.475, 15.868], [9.147, 3.162, 16.304], [4.33, 10.004, 16.565], [4.075, 8.619, 14.702], [4.563, 10.352, 13.226], [0.599, 4.313, 15.54], [8.264, 1.484, 13.16], [7.049, 1.985, 17.221], [1.876, 6.795, 14.847], [5.801, 8.154, 19.868], [0.542, 9.879, 18.782], [2.948, 11.095, 14.734], [8.454, 3.763, 13.806], [0.902, 7.767, 12.551], [1.93, 5.829, 16.892], [1.956, 6.343, 19.363], [5.714, 0.854, 15.085], [5.402, 4.817, 17.107], [2.369, 2.556, 15.716], [0.381, 5.636, 13.553], [1.675, 9.102, 14.468], [3.664, 4.639, 15.619], [4.039, 6.368, 13.967], [7.406, 7.656, 12.292], [8.252, 8.291, 15.843], [3.983, 6.763, 17.49], [11.018, 2.014, 17.143], [7.077, 6.887, 17.302]]}, "notes_on_the_results": {"known_limit": "Where our DFT code holds a lanthanide's 4f shell in the core, it uses pslibrary's PAW files with an added f projector. That projector was set by agreement with VASP, so a repeat in VASP isn't wholly independent. "}, "run_times": ["melt and quench of 2 cells with the learned potential PET-MAD, 64 runs (174 atoms): 4,081 to 6,000 s each on 4 vCPUs (AMD EPYC).", "r²SCAN relaxation in our DFT code, 128 runs (174 atoms): 169 to 997 s each on 16 vCPUs (AMD EPYC, Intel Xeon).", "HSE06 single point in our DFT code, 4 runs (174 atoms): 548 to 1,548 s each on 16 vCPUs (AMD EPYC, Intel Xeon)."]}